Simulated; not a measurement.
{"series": "Core levels of the products of the adsorption of compounds of S on Si(100)-(2×1), with one Cl on each dimer atom", "what_changes": "the ligands", "about": "These values are gathered from the members' own records, and the series may have further members that aren't given here. A pair of members is compared in the methods that have both. The methods disagree on it if two put it in opposite orders, each by more than any stated margin, and it's otherwise too close to tell if one is within that margin. Signs are counted likewise. A percentage is null where the mean size is within the margin. Agreement between methods doesn't show that they're right.", "quantities": [{"quantity": "shift of the named atom's line from the free molecule's, in eV", "methods_and_checks": ["Plane-wave PAW DFT in VASP 6.6.1, as the difference of total energies with and without a core hole, corrected on a surface for the hole's periodic images. Each functional takes the same structure, which r²SCAN+rVV10 in our DFT code relaxed, mostly from a learned potential's proposal. Each element's binding energies are tied to one measured line, so the functionals' agreement on their size shows little, and it's their changes between members that test them. The runs have a frozen core, and on our test molecules r²SCAN's 2p shifts of Al, Si, P and S were on average 6 to 7% larger than all-electron PySCF's, by up to 0.6 eV, and some metals' were off by as large a share or more. A small shift whose initial- and final-state parts nearly cancel can be off by a larger one. A member with unlike atoms of an element gives the sort that its note names. Unless the quantity names an element, that atom can be of another element from one member to the next, as the one that binds comes first. Outside metals each face has its own zero, its vacuum level, so a change of binding energy between faces includes that of their potentials, and spectra wouldn't show it as it stands. Members can differ in their site and coverage, and their own records have the known errors."], "members": [{"member": "SOCl2", "note": "1s of O, bonded to 2 Si of the surface; counted from free SOCl2's O bonded to S; its sort is unchecked against measurements", "r²SCAN": -2.12, "HSE06": -2.07, "PBEsol": -2.22}, {"member": "SF4", "note": "1s of F, bonded to Si of the surface; the mean of 1 at -2.83 and 1 at -2.37 in r²SCAN; counted from free SF4's F bonded to S (the mean of 4 such atoms, at 693.94 eV in r²SCAN, which lie from 692.80 to 695.08); its sort is unchecked against measurements", "r²SCAN": -2.6, "HSE06": -2.63, "PBEsol": -2.68}], "agreement": {"margin": 0.1, "all methods": {"on_each_member's_sign": {"agree": 2, "disagree": 0}, "on_each_pair's_order": {"agree": 1, "disagree": 0}}, "HSE06 against r²SCAN": {"on_each_member's_sign": {"agree": 2, "disagree": 0}, "on_each_pair's_order": {"agree": 1, "disagree": 0}, "mean_difference": 0.01, "mean_absolute_difference_as_percent_of_the_mean_size": 1.7, "mean_absolute_difference_in_changes_between_members_as_percent_of_their_mean_size": 16.7}, "PBEsol against r²SCAN": {"on_each_member's_sign": {"agree": 2, "disagree": 0}, "on_each_pair's_order": {"agree": 1, "disagree": 0}, "mean_difference": -0.09, "mean_absolute_difference_as_percent_of_the_mean_size": 3.8, "mean_absolute_difference_in_changes_between_members_as_percent_of_their_mean_size": 4.2}}}, {"quantity": "S 2p3/2 binding energy from the clean face's vacuum level, in eV", "methods_and_checks": ["Plane-wave PAW DFT in VASP 6.6.1, as the difference of total energies with and without a core hole, corrected on a surface for the hole's periodic images. Each functional takes the same structure, which r²SCAN+rVV10 in our DFT code relaxed, mostly from a learned potential's proposal. Each element's binding energies are tied to one measured line, so the functionals' agreement on their size shows little, and it's their changes between members that test them. The runs have a frozen core, and on our test molecules r²SCAN's 2p shifts of Al, Si, P and S were on average 6 to 7% larger than all-electron PySCF's, by up to 0.6 eV, and some metals' were off by as large a share or more. A small shift whose initial- and final-state parts nearly cancel can be off by a larger one. A member with unlike atoms of an element gives the sort that its note names. Unless the quantity names an element, that atom can be of another element from one member to the next, as the one that binds comes first. Outside metals each face has its own zero, its vacuum level, so a change of binding energy between faces includes that of their potentials, and spectra wouldn't show it as it stands. Members can differ in their site and coverage, and their own records have the known errors."], "members": [{"member": "SOCl2", "note": "2p3/2 of S in Cl2S (which has no bond to the surface), bonded to 2 Cl; its own record has a doubt; its sort is unchecked against measurements. Its energy was slow to settle, probably as electrons drifted into a level that the hole pulls down, so every functional's value may include some or all of that transfer. Its values, but for PBEsol's, are from a second start, which stops sooner, with less transfer of electrons, and where a transfer is real the first may be the better.", "HSE06": 170.32, "PBEsol": 170.08}, {"member": "SF4", "note": "2p3/2 of S in F2S (which has no bond to the surface), bonded to 2 F; its own record has a doubt; its sort is unchecked against measurements. Its energy was slow to settle, probably as electrons drifted into a level that the hole pulls down, so every functional's value may include some or all of that transfer. Its values, but for PBEsol's, are from a second start, which stops sooner, with less transfer of electrons, and where a transfer is real the first may be the better.", "HSE06": 171.76, "PBEsol": 171.29}]}, {"quantity": "shift from the substrate's own line, of a surface atom that the species has changed, in eV", "methods_and_checks": ["Plane-wave PAW DFT in VASP 6.6.1, as the difference of total energies with and without a core hole, corrected on a surface for the hole's periodic images. Each functional takes the same structure, which r²SCAN+rVV10 in our DFT code relaxed, mostly from a learned potential's proposal. Each element's binding energies are tied to one measured line, so the functionals' agreement on their size shows little, and it's their changes between members that test them. The runs have a frozen core, and on our test molecules r²SCAN's 2p shifts of Al, Si, P and S were on average 6 to 7% larger than all-electron PySCF's, by up to 0.6 eV, and some metals' were off by as large a share or more. A small shift whose initial- and final-state parts nearly cancel can be off by a larger one. A member with unlike atoms of an element gives the sort that its note names. Unless the quantity names an element, that atom can be of another element from one member to the next, as the one that binds comes first. Outside metals each face has its own zero, its vacuum level, so a change of binding energy between faces includes that of their potentials, and spectra wouldn't show it as it stands. Members can differ in their site and coverage, and their own records have the known errors."], "members": [{"member": "SOCl2", "note": "2p3/2 of surface Si bonded to Cl and 2 Si, and to O of the species; its sort is unchecked against measurements", "r²SCAN": 1.68, "HSE06": 1.65, "PBEsol": 1.49}, {"member": "SF4", "note": "2p3/2 of surface Si bonded to Cl and 2 Si, and to F of the species; its sort is unchecked against measurements", "r²SCAN": 2.02, "HSE06": 2.02, "PBEsol": 1.79}], "agreement": {"margin": 0.1, "all methods": {"on_each_member's_sign": {"agree": 2, "disagree": 0}, "on_each_pair's_order": {"agree": 1, "disagree": 0}}, "HSE06 against r²SCAN": {"on_each_member's_sign": {"agree": 2, "disagree": 0}, "on_each_pair's_order": {"agree": 1, "disagree": 0}, "mean_difference": -0.015, "mean_absolute_difference_as_percent_of_the_mean_size": 0.8, "mean_absolute_difference_in_changes_between_members_as_percent_of_their_mean_size": 8.8}, "PBEsol against r²SCAN": {"on_each_member's_sign": {"agree": 2, "disagree": 0}, "on_each_pair's_order": {"agree": 1, "disagree": 0}, "mean_difference": -0.21, "mean_absolute_difference_as_percent_of_the_mean_size": 11.4, "mean_absolute_difference_in_changes_between_members_as_percent_of_their_mean_size": 11.8}}}]}